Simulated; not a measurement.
{"formula": "SrAcGaS4", "space_group": "P2_1/m", "property": "spin–orbit splittings at the band edges", "method": {"name": "r²SCAN with spin–orbit coupling", "program": "dft", "known_error": "In our tests on 11 semiconductors with no atom heavier than tellurium, r²SCAN's split-off energies were typically 5% under the measured ones (in Carrier and Wei, arXiv:cond-mat/0403409), while its gaps are usually too narrow, and its spin splittings have had only one test against measurement (Sakano et al., arXiv:1205.3005)."}, "notes": ["The bands, and so the gap, were made self-consistent with spin–orbit coupling, with no atom moved.", "The crystal has an inversion, which with time reversal keeps every level twofold, so no band's spins are split.", "Coordinates of k are in the reciprocal axes of the conventional cell.", "The remaining notes are on the crystal's structure and ground state.", "The gap in r²SCAN+rVV10 is typically 20 to 30% too narrow, by our tests."], "values": {"r²SCAN_gap_without_the_coupling_eV": 2.22, "r²SCAN_gap_with_the_coupling_eV": 2.22, "valence_top_at": "Γ", "conduction_bottom_at": "zone-boundary point k = (0.5, 0, 0)", "valence_spin_splitting_meV": 0, "valence_spin_splitting_coefficient_α_eV_Å": 0, "conduction_spin_splitting_meV": 0, "conduction_spin_splitting_coefficient_α_eV_Å": 0}, "structure": {"cell": {"a": 6.719, "b": 6.655, "c": 8.271, "beta": 107.8}, "sites": [["Sr", "2e", 0.2349, 0.25, 0.4333], ["Ga", "2e", 0.7264, 0.25, 0.7973], ["Ac", "2e", 0.2743, 0.25, 0.9446], ["S", "2e", 0.9057, 0.25, 0.0812], ["S", "2e", 0.925, 0.25, 0.623], ["S", "4f", 0.5017, 0.0076, 0.2569]], "relaxed_in": "r²SCAN+rVV10", "starting_structure": "a calculated one from the Alexandria database"}, "ground_state": {"method": "r²SCAN+rVV10", "program": "dft", "energy_above_hull_meV_per_atom": 38, "magnetic_order": "none"}, "notes_on_the_results": {"notes": ["Without the coupling, neither edge is a threefold level that lies clear of the other bands, so no split-off energy is given."]}, "run_times": {"this_property": ["r²SCAN single point (14 atoms, 24 k-points): 19 s on 4 vCPUs (Intel Xeon).", "r²SCAN single point (14 atoms, 120 k-points): 11 s on 16 vCPUs (Intel Xeon).", "r²SCAN single point with band energies (14 atoms, 24 k-points, bands at 76 k-points): 13 s on 16 vCPUs (Intel Xeon).", "r²SCAN single point with band energies (14 atoms, 24 k-points, bands at 20 k-points): 36 s on 4 vCPUs (Intel Xeon).", "r²SCAN+SOC single point with band energies (14 atoms, 24 k-points, with a search for the band edges over many further k-points): 15 min on 16 vCPUs (Intel Xeon).", "Together these used 4.1 vCPU-hours."]}}